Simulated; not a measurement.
{"film": "amorphous Ga–Zn oxide (Ga:Zn = 1:5)", "defect": "one added H", "method": "Plane-wave PAW DFT in VASP 6.6.1, with the potentials In_d, Ga_d_GW, Zn, O and H, at 450 eV, in a periodic amorphous cell of about 72 metal atoms, made self-consistent at the one k-point (¼, ¼, ¼). Each run begins with a rough one in PBEsol, which in a charged cell gives a BRMIX warning, as it starts from neutral atoms. Every run is a single point at a structure that r²SCAN relaxed in our DFT code, in a cell that a learned potential had quenched. A defect's structure is a minimum from a search about one site. It needn't be the lowest there, nor its charge the stable one. The cell has one defect for about 100 O, and a uniform background cancels any charge. Its O are matched to the perfect film's by the least movement, which also names any vacant site, and a distance from the defect is from the nearest of that site and its H. r²SCAN and LAK are meta-GGAs, and HSE06 is a screened hybrid. A quadrupole coupling, as NMR sees it, is C_Q = eQV_zz/h, where V_zz is the largest principal value in size of the electric field gradient at the nucleus, with the atoms at rest and no spin. η is that tensor's asymmetry, from 0 to 1, and near 1 the sign of C_Q means little. Q is 2.85783 for ²H, −25.58 for ¹⁷O, 772 for ¹¹⁵In, 107 for ⁷¹Ga and 122 for ⁶⁷Zn, in mb (Pyykkö, Mol. Phys. 116, 1328, 2018), the last good to 8%. The cores are frozen, so their polarisation is left out. The atoms described are any H, any hydroxyl's O, the nearest metal to any H on metal and, where electrons are trapped, the nearby metal or pair of metals whose spheres gain most s electrons in r²SCAN. Beside an H, those must also match the metals that hold the electrons in our DFT code. If that leaves no O or no metal, the most changed one is added, which is that within 4 Å whose 1s level the defect moves most, up or down. In, Ga and Zn count as bonded to O within 2.65, 2.35 and 2.5 Å, and to H within 2.45, 2.2 and 2.25, and H to O within 1.3.", "film's_making": "The film is modelled by 7 cubic, periodic and stoichiometric cells of 150 atoms, with no surface and no hydrogen of their own. A learned potential cooled each from a melt, at 30 K/ps from 1,900 to 700 K, at no pressure. Most compositions were cooled more slowly, but those like this one then tend to crystallise. 1 more of this film's cells was dropped for beginning to crystallise. r²SCAN relaxed the cells to zero pressure, though a cube keeps a shear stress of about 1 GPa, and aged them: it put a vacancy (neutral, and +2) or a proton at each O, or a hydride beside each metal atom, relaxed, undid that and relaxed again, and kept any form that was over 0.04 eV lower with no O–O or metal–metal bond. A wider search can still find lower ones. A sputtered or ALD film isn't made so, and its structure may differ.", "known_errors": "Against PySCF's r²SCAN with all electrons in 11 small molecules, the gradients at In, Ga and Zn were on average 10 to 12% too small with the usual potentials, and 2 to 4% with semicore ones, which free the next s and p shells. With either they were about 4% too small at O, and 3% too large at H. In four cells of amorphous InGaZnO₄, semicore potentials raised In's by 10%, Ga's by 9% and Zn's by 4%. No value here is corrected for that. In five defects' cells with the usual potentials, a cutoff of 600 eV or four k-points moved an element's in r²SCAN by under 1% on average. No larger cell was tried, and no second code has repeated a film.", "lab_check": "Against seven measured couplings of Zn, Ga and O in crystalline oxides and hydroxides, r²SCAN's median miss was 20%, which misses our bar of 15%, LAK's 20% and HSE06's 18%. r²SCAN's were 20 to 26% too small at three Ga, 43% at the one Zn, and up to 17% too large at three O. With semicore potentials, which we tried afterwards, its median miss was 18%. We found none at In or H, or in a film.", "series": "Quadrupole couplings: added H atoms in amorphous Ga–Zn oxide (Ga:Zn = 1:5)", "cell": {"name": "cell 3, site 119", "atoms_with_no_defect": "Ga12 Zn60 O78", "side_Å": 12.41, "film's_density_g/cm³": 5.27}, "charge": "−1", "hydrogen_is": "a hydroxyl", "atoms_within_4_Å_of_the_defect_or_described_below,_by_their_numbers_in_this_cell,_xyz_in_Å": "H 150: 0.00 0.00 0.00; O 147: 0.60 0.19 -0.73; Zn 17: -0.30 1.44 -2.06; Zn 54: 2.47 -0.32 -0.51; O 141: -2.50 -0.53 1.08; O 102: -1.00 -1.98 -2.01; O 119: -0.84 2.78 -0.80; Zn 42: 0.82 -1.54 -2.77; O 92: -0.33 -1.92 2.77; Zn 23: -2.31 0.88 2.33; O 87: 3.25 -0.24 1.29; O 72: 0.70 1.68 3.10; Zn 24: -2.32 -2.32 1.56; O 135: -2.06 0.90 -2.96; O 133: 2.67 -2.12 -1.51; O 84: 1.87 -3.19 1.04; O 115: -1.12 -3.62 0.74; Zn 37: 2.51 1.22 2.68; Ga 5: -0.99 -3.58 -1.10; Ga 6: -2.41 3.04 0.01; O 105: 3.33 0.74 -1.93; Ga 8: -2.40 -1.17 -2.90; Ga 9: 0.28 -3.44 1.94; O 136: -2.13 2.79 1.85; Zn 66: 2.00 0.46 -3.47", "about_this_form": ["In r²SCAN this form's highest filled level lies over the conduction edge or within 0.3 eV of it, so in a larger cell the band may take its electrons.", "Its H is bonded as at charge +1, and metals nearby trap the two further electrons. Except in Ga-rich films with no In, such forms nearly always lie over their site's form at +1 in HSE06, even with the Fermi level at the conduction edge."], "nuclei": [{"nucleus": "²H of atom 150", "is": "a hydroxyl's H", "neighbours_(and_how_many_O_each_metal_has)": "nearest O at 0.967 and 2.77 Å; its O has Zn at 1.95 Å (4 O), Zn at 2.03 Å (4 O)", "C_Q_MHz": {"r²SCAN": 0.301, "LAK": 0.302, "HSE06": 0.303}, "η": {"r²SCAN": 0.07, "LAK": 0.07, "HSE06": 0.07}}, {"nucleus": "¹⁷O of atom 147", "is": "a hydroxyl's O", "neighbours_(and_how_many_O_each_metal_has)": "Zn at 1.95 Å (4 O), Zn at 2.03 Å (4 O); H at 0.967 Å", "from_the_defect_Å": 0.97, "in_the_perfect_film": "Zn at 1.95 Å (5 O), Zn at 1.98 Å (4 O), Zn at 1.99 Å (4 O), Zn at 2.02 Å (4 O)", "moved_from_there_Å": 1.28, "in_the_perfect_film_in_r²SCAN": {"C_Q_MHz": 2.15, "η": 0.55}, "C_Q_MHz": {"r²SCAN": 7.11, "LAK": -6.99, "HSE06": 7.26}, "η": {"r²SCAN": 0.92, "LAK": 0.99, "HSE06": 0.91}}, {"nucleus": "⁶⁷Zn of atom 66", "is": "a metal with a share of the trapped electrons", "neighbours": "O at 1.99, 2.05 and 2.17 Å; nearest metal Zn at 2.42 Å", "from_the_defect_Å": 4.03, "in_the_perfect_film": "O at 1.96, 1.97, 1.99 and 1.99 Å; nearest metal Zn at 2.83 Å", "moved_from_there_Å": 0.53, "s_electrons_gained_in_r²SCAN": 0.1, "in_the_perfect_film_in_r²SCAN": {"C_Q_MHz": 30.8, "η": 0.16}, "C_Q_MHz": {"r²SCAN": -19.2, "LAK": -20.3, "HSE06": -20.9}, "η": {"r²SCAN": 0.56, "LAK": 0.54, "HSE06": 0.52}}, {"nucleus": "⁶⁷Zn of atom 42", "is": "a metal with a share of the trapped electrons", "neighbours": "O at 1.99, 2.02 and 2.31 Å; nearest metal Zn at 2.42 Å", "from_the_defect_Å": 3.27, "in_the_perfect_film": "O at 1.91, 1.95, 2.01, 2.22 and 2.48 Å; nearest metal Ga at 2.96 Å", "moved_from_there_Å": 0.39, "s_electrons_gained_in_r²SCAN": 0.08, "in_the_perfect_film_in_r²SCAN": {"C_Q_MHz": 22.8, "η": 0.97}, "C_Q_MHz": {"r²SCAN": 21.9, "LAK": 22.4, "HSE06": 22.5}, "η": {"r²SCAN": 0.17, "LAK": 0.23, "HSE06": 0.25}}], "other_atoms_within_4_Å": {"columns": "the atom (and its neighbours), its distance from the defect in Å, C_Q in MHz in the perfect film in r²SCAN, the same here in r²SCAN, LAK and HSE06, and η here in r²SCAN", "rows": ["Zn 17 (4 O) 2.53 -16.3 -6.9 -7.1 -7.5 0.69", "Zn 54 (4 O) 2.54 -19.3 12.7 12.8 13.1 0.53", "O 141 (Zn3) 2.77 4.81 4.07 3.76 4.23 0.62", "O 102 (Ga2Zn) 2.99 5.11 5.64 5.27 5.85 0.56", "O 119 (GaZn2) 3.01 4.84 4.98 4.58 5.19 0.56", "O 92 (GaZn3) 3.39 4.27 4.12 3.82 4.27 0.52", "Zn 23 (4 O) 3.40 27.3 26.5 27.1 27.1 0.43", "O 87 (Zn4) 3.51 2.05 1.85 1.61 1.96 0.66", "O 72 (Zn3) 3.59 4.74 4.71 4.29 4.89 0.27", "Zn 24 (5 O) 3.64 -32.5 -29.8 -30.0 -31.2 0.54", "O 135 (GaZn3) 3.72 2.01 2.17 2.12 2.18 0.88", "O 133 (GaZn3) 3.73 2.67 2.65 2.50 2.81 0.40", "O 84 (Ga2Zn) 3.84 4.62 4.57 4.19 4.78 0.49", "O 115 (Ga2Zn) 3.86 4.26 4.31 3.92 4.48 0.88", "Zn 37 (4 O) 3.86 20.9 20.7 21.1 21.4 0.71", "Ga 5 (4 O) 3.87 11.7 10.7 10.6 11.1 0.61", "Ga 6 (4 O) 3.88 12.5 -12.5 -12.5 -13.3 0.97", "O 105 (Zn4) 3.92 1.71 1.75 1.69 1.83 0.49", "Ga 8 (5 O) 3.94 8.2 8.6 8.7 8.9 0.52", "Ga 9 (4 O) 3.96 13.6 13.3 13.1 13.6 0.89", "O 136 (GaZn3) 3.96 2.85 2.83 2.70 2.91 0.54"]}, "run_times": ["r²SCAN ground state, with core levels and field gradients, in VASP, 2 runs (150 to 151 atoms): 308 to 329 s each on 16 vCPUs (AMD EPYC, Intel Xeon).", "LAK ground state, with core levels and field gradients, in VASP (151 atoms): 535 s on 16 vCPUs (AMD EPYC).", "HSE06 ground state, with core levels and field gradients, in VASP (151 atoms): 2,855 s on 16 vCPUs (AMD EPYC)."]}